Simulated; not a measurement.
{"formula": "Ag2Te", "space_group": "P42_12", "property": "electric field gradients and quadrupole couplings", "method": {"name": "r²SCAN+rVV10", "program": "dft", "known_error": "In our tests on 74 crystals, 83 quadrupole couplings of various elements lay typically 10% from the measured ones, and within 25% four times in five, though small ones can be far off."}, "notes": ["The gradients are for atoms at rest. Vzz is the tensor's principal value of largest size.", "Spin–orbit coupling is left out, which can move the gradients at and beside Te. In our tests it moved some heavy elements' by next to nothing, and Bi's in Bi₂Se₃ by over half.", "The remaining notes are on the crystal's structure and ground state.", "r²SCAN+rVV10 puts Cu's and Ag's filled d levels too high, so such a compound's gap is typically 0.6 to 1.1 eV too narrow, and can close."], "caution": "Some of these results are doubtful; see the notes after them.", "values": {"sites": {"Ag": {"Vzz_1e21_V_per_m2": -12.0, "asymmetry": 0.43, "Vzz_axis": "at 12° to its shortest bond (to Te)"}, "Te": {"Vzz_1e21_V_per_m2": 9.13, "asymmetry": 0.0}}}, "structure": {"cell": {"a": 5.644, "c": 4.764}, "sites": [["Ag", "4e", 0.1841, 0.1841, 0], ["Te", "2c", 0, 0.5, 0.3732]], "relaxed_in": "r²SCAN+rVV10", "starting_structure": "a guess, made by putting other elements into another crystal's structure, and relaxing or resizing it with learned potentials"}, "ground_state": {"method": "r²SCAN+rVV10", "program": "dft", "energy_above_hull_meV_per_atom": 46, "magnetic_order": "none"}, "notes_on_the_results": {"notes": ["By Löwdin's projections, Ag's d orbitals hold 9.87 electrons, and dxy + dx²−y² − (dxz + dyz)/2 − dz² is +0.07, with z along the axis of Vzz. These counts move charge from anions to cations, so they compare only between sites with like neighbours, and to about 0.03 electron. A positive imbalance makes Vzz more positive, but uneven p orbitals, which aren't counted, often outweigh it.", "At Te, a coarser mesh of k-points may change the gradient by up to a quarter, or by 0.04 × 10²¹ V/m² where it is small.", "The remaining notes are on the crystal's structure and ground state.", "The crystal's relaxation began in space group P2_1 with 6 atoms in the primitive cell, and ended within 0.03 Å of the higher symmetry of space group P42_12.", "The crystal lies 46 meV per atom above another structure of this formula, a measured one (COD 2001429) in space group P2_1/c."]}, "run_times": {"this_property": ["r²SCAN+rVV10 single point with electric field gradients, 2 runs (6 atoms): 23 s (1,152 k-points) and 43 s (2,574 k-points) on 16 vCPUs (AMD EPYC).", "r²SCAN+rVV10 single point (6 atoms, 588 k-points): 19 s on 16 vCPUs (AMD EPYC).", "Together these used 23 vCPU-minutes."]}}